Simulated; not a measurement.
{"formula": "AgZnTe2", "space_group": "I-42d", "property": "lattice thermal conductivity", "of": {"temperature_K": 300}, "method": {"name": "the phonons' Boltzmann equation with three-phonon, four-phonon and isotope scattering but none by electrons, and wave-like tunnelling between branches, on forces from r²SCAN+rVV10", "program": "The DFT code, phono3py 4.13 and FourPhonon 1.3, with our own scripts for the force constants", "known_error": "In our test on six metals, against the lattice's part in published calculations that have the electrons' scattering, three came within 15% and three were about 2 to 4 times too high, and four carbides and nitrides that we checked for their high values were 4 to 9 times too high."}, "notes": ["The crystal is taken as perfectly ordered, and any mixing of its elements on one kind of site, as in a solid solution, would usually lower the conductivity, and greatly if their masses differ widely.", "The conductivity is a mean over directions, for the perfect lattice as it is at 0 K, whether or not that survives to this temperature.", "The force constants were fitted to the forces in 140 randomly displaced supercells, without the long-range forces of Born charges, which need a gap.", "The strongest bonds set the cubic forces' share, which says little of a loosely held atom.", "The carriers' medians are weighted by the heat that each mode carries, and that of the free path needn't be the product of the other two. These medians follow whichever modes still carry the heat, so more scattering can raise them.", "Branches are counted from the lowest at each wavevector.", "The phonons' mesh has 1,210 wavevectors, and a listed mode's share of the heat is that of all its equivalent wavevectors together. The modes nearest Γ also stand for the longer waves that the mesh misses, so their shares, and those of the lowest frequencies, depend on the mesh. The four-phonon rates are sampled at random, so the lifetime and share of a mode that is scattered mostly that way can be far off.", "Tunnelling between branches is in the conductivity, and is left out of the shares of the heat and of the medians.", "The heat capacity and the diffusivity too are the vibrations' alone.", "The supercells' electrons are smeared by 0.2 eV, which weakens any anomaly that comes from the Fermi surface.", "Wavevectors q are in the reciprocal axes of the conventional cell.", "The values leave out spin–orbit coupling."], "caution": "Some of these results are doubtful; see the notes after them.", "structure": {"cell": {"a": 6.254, "c": 11.937}, "sites": [["Ag", "4a", 0, 0, 0], ["Zn", "4b", 0, 0, 0.5], ["Te", "8d", 0.2646, 0.25, 0.125]], "relaxed_in": "r²SCAN+rVV10", "starting_structure": "a calculated one from the Alexandria database"}, "values": {"conductivity_W_per_m_K": 2.0, "conductivity_by_axis_W_per_m_K": {"a": 1.9, "b": 1.9, "c": 2.1}, "isotopically_pure_conductivity_W_per_m_K": 2.0, "conductivity_in_100_nm_grains_W_per_m_K": 1.4, "conductivity_by_axis_within_one_100_nm_grain_W_per_m_K": {"a": 1.3, "b": 1.3, "c": 1.5}, "frequency_below_which_heat_is_carried_in_100_nm_grains_cm-1": {"50%": 29, "90%": 86}, "percent_of_heat_by_the_lowest_three_branches_in_100_nm_grains": 57, "lattice_thermal_diffusivity_mm2_per_s": 1.4, "isochoric_heat_capacity_MJ_per_m3_K": 1.38, "heat_carriers": {"median_free_path_nm": 32, "median_speed_km_per_s": 1.3, "median_lifetime_ps": 23, "percent_of_heat_capacity_that_carries_half_the_heat": 1.7}, "frequency_below_which_heat_is_carried_cm-1": {"50%": 23, "90%": 74}, "percent_of_heat_by_frequency_cm-1": {"0 to 10": 8, "10 to 20": 29, "20 to 30": 27, "30 to 40": 7, "40 to 50": 10, "50 to 60": 4, "60 to 70": 3, "70 to 80": 3, "80 to 90": 2, "90 to 100": 2, "over 100": 5}, "percent_of_heat_by_branch": {"1": 24, "2": 24, "3": 21, "4": 2, "5": 4, "6": 4, "7 to 24": 21}, "modes_that_carry_the_most_heat": [{"branch": 3, "at": "q = (1/11, 0, 0)", "equivalent_wavevectors": 4, "frequency_cm-1": 15, "speed_km_per_s": 3.0, "lifetime_ps": 94, "percent_of_heat": 4.7}, {"branch": 3, "at": "q = (1/11, 0, 1/5)", "equivalent_wavevectors": 8, "frequency_cm-1": 23, "speed_km_per_s": 3.0, "lifetime_ps": 41, "percent_of_heat": 4.0}, {"branch": 3, "at": "q = (1/11, 1/11, 0)", "equivalent_wavevectors": 4, "frequency_cm-1": 23, "speed_km_per_s": 3.3, "lifetime_ps": 64, "percent_of_heat": 3.3}, {"branch": 3, "at": "q = (0, 0, 1/5)", "equivalent_wavevectors": 2, "frequency_cm-1": 17, "speed_km_per_s": 2.9, "lifetime_ps": 110, "percent_of_heat": 3.1}, {"branch": 2, "at": "q = (1/11, 0, 0)", "equivalent_wavevectors": 4, "frequency_cm-1": 8, "speed_km_per_s": 1.6, "lifetime_ps": 170, "percent_of_heat": 2.3}, {"branch": 2, "at": "q = (1/11, 0, 1/5)", "equivalent_wavevectors": 8, "frequency_cm-1": 10, "speed_km_per_s": 1.4, "lifetime_ps": 95, "percent_of_heat": 1.9}, {"branch": 2, "at": "q = (2/11, 1/11, 1/5)", "equivalent_wavevectors": 16, "frequency_cm-1": 15, "speed_km_per_s": 1.4, "lifetime_ps": 55, "percent_of_heat": 1.6}, {"branch": 3, "at": "q = (1/11, 1/11, 1/5)", "equivalent_wavevectors": 8, "frequency_cm-1": 28, "speed_km_per_s": 2.9, "lifetime_ps": 20, "percent_of_heat": 1.6}], "heat_capacity_weighted_anharmonic_linewidth_percent_of_frequency": 2.8, "that_linewidth_without_four_phonon_scattering_percent": 1.7, "cubic_forces_at_classical_thermal_displacements_percent_of_harmonic": 28, "four_phonon_percent_of_heat_carrying_phonons_scattering": 27, "tunnelling_percent_of_conductivity": 5}, "ground_state": {"method": "r²SCAN+rVV10", "program": "dft", "energy_above_hull_meV_per_atom": 112, "magnetic_order": "none"}, "notes_on_the_results": {"notes": ["Its phonons live so long that scattering by electrons, which is left out, may well dominate. So the conductivity may be several times too high, and fall too fast with temperature.", "In r²SCAN+rVV10 the crystal has no gap, or one of under 0.1 eV. Heat that electrons carry, which is most of a good metal's, is left out, and so is their scattering of phonons. In our test, InAs, InSb and black phosphorus, whose calculated gaps are under 0.1 eV, came within 13% of their measured conductivities. Cu, TiC and θ-TaN came within 15% of the lattice's part in published calculations that have that scattering, but W was 4 times as high. Al was about 2 to 3.5 times as high as published even without it. TiN, HfN, TaC and NbC, which were checked for their high values, were 4 to 9 times as high as published lattice parts.", "The conductivity would be 40% higher without four-phonon scattering, and 1% lower in the relaxation-time approximation.", "Our own correction for the longest sound waves, which phono3py's mesh samples poorly, gives 10% of the conductivity.", "The grains' walls are taken to scatter every phonon. The conductivity in grains includes 0.10 W/(m K) of tunnelling, which was calculated again with the walls' scattering added to the modes' widths. The values by axis within one grain include tunnelling.", "Tunnelling isn't calculated again for the mean values without four-phonon scattering and with one isotope of each element, but is held at 0.10 W/(m K).", "By the fitted force constants, the lowest optical mode at Γ is 37 cm⁻¹, moving the atoms mostly perpendicular to c, with 47% of its kinetic energy on Ag and 47% on Te; and the lowest mode of the waves that double the cell, at q = (1/2, 0, 1/2), is 18 cm⁻¹, with 59% of its kinetic energy on Te, 24% on Zn and 18% on Ag. Under 40 cm⁻¹ the fit can be off by tens of cm⁻¹, and can hide a weak instability. A mode can be low because its atoms are heavy, so these shares needn't show which atom is held most loosely.", "A separate calculation of its harmonic spectrum, by frozen waves, found no imaginary mode at its own wavevectors."]}, "run_times": {"this_property": ["Drawing of randomly displaced supercells: 1 s on 4 vCPUs (AMD EPYC).", "r²SCAN+rVV10 single point, 144 runs: from 9 s (32 atoms, 16 k-points) to 2.0 min (40 atoms, 60 k-points) on 16 vCPUs, summing to 72 min.", "phono3py and FourPhonon, phonon Boltzmann transport with three-phonon scattering and randomly sampled four-phonon processes, after a fit of force constants to given forces (8 atoms, 1,210 three-phonon q-points): 2.7 min on 16 vCPUs (AMD EPYC).", "Together these used 20 vCPU-hours."]}}